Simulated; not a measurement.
{"formula": "Sr2MgZn2", "space_group": "C2/c", "property": "optical response and colour of a metal", "method": {"name": "r²SCAN", "program": "dft", "known_error": "In our tests on 21 metals, its reflectance near 633 nm missed the measured one by 4 percentage points in the median, but by 19 to 28 in copper, TiN and AuAl₂, and in an earlier test by 38 in VN."}, "notes": ["The spectrum is that of independent particles, without local fields or spin–orbit coupling. The free electrons' damping isn't calculated, but taken as 0.1 eV. The transitions between bands are smeared by 0.1 eV, and their lifetimes, which would smooth peaks and dips, are left out.", "A reflectance is a flat surface's at normal incidence, and the colour is that of its mirror reflection in daylight. They and ε are means over polarisations. The film is free-standing and has that mean ε, and the sunlight is AM1.5G. The sphere is far smaller than the wavelength, and a value for a range is a mean over photon energy.", "The lowest plasmon is taken as the first energy at which ε₁ rises through zero with an ε₂ under 2, or under 5 if that zero is sharp. The strongest peak of energy loss can lie far higher. Over 8 eV ε₁ often grazes zero, so the plasmon can be many eV wide, and another zero could have counted. Its energy hasn't been tested against measurement."], "structure": {"cell": {"a": 10.829, "b": 6.281, "c": 8.786, "beta": 103.61}, "sites": [["Sr", "8f", 0.1462, 0.1488, 0.145], ["Mg", "4e", 0, 0.6245, 0.25], ["Zn", "8f", 0.1462, 0.3486, 0.5002]], "relaxed_in": "r²SCAN", "starting_structure": "a calculated one from the Alexandria database"}, "values": {"unscreened_plasma_energy_of_free_electrons_eV": 3.1, "least_unscreened_plasma_energy_over_polarisations_eV": 2.68, "polarisation_of_plasmon_and_onset": "in the direction in which the crystal conducts best", "lowest_plasmon_eV": 10.03, "interband_onset_eV": null, "reflectance_percent": {"450 nm": 62, "550 nm": 76, "633 nm": 77, "650 nm": 77}, "permittivity_at_633_nm": {"ε1": -14, "ε2": 8.4}, "interband_ε2": {"0.5 eV": 104, "0.75 eV": 65, "1 eV": 38, "1.25 eV": 26, "1.5 eV": 17, "2 eV": 7.7, "3 eV": 3.3, "5 eV": 2.8}, "plasmonic_quality_−ε1/ε2_at_633_nm": 1.6, "colour_CIELAB": {"L*": 89, "a*": -3, "b*": 11, "C*": 11}, "sunlight_absorbed_by_an_opaque_piece_percent": 26, "daylight_through_a_10_nm_film_percent": 48, "width_of_hyperbolic_range_eV": 0.0, "absorption_of_a_small_sphere_in_water_um2_per_um3": {"400 to 700 nm": 41, "700 to 1350 nm": 3.9}, "mean_interband_ε2_from_800_to_2500_nm": 45}, "ground_state": {"method": "r²SCAN", "program": "dft", "energy_above_hull_meV_per_atom": 9, "magnetic_order": "none"}, "notes_on_the_results": {"notes": ["The free electrons' plasma energy is 3.10 eV (3.5 at 34° from c, 3.1 at 47° from a and 2.7 along b). The plasmon is given for light polarised in the direction in which the crystal conducts best. With the transitions between bands, the lowest plasmon lies at 10.03 eV, where that polarisation's ε₁ rises through zero and ε₂, with the free electrons' part, is 0.38.", "Up to 8 eV, the mean ε₂ of the transitions between bands has a local peak of 5.0 at 3.5 eV. For light polarised in the direction in which the crystal conducts best, the ε₂ of the transitions between bands is already over 1 at 0.3 eV, the lowest energy that is looked at, so no onset is given. A clear window, in which it stays under 1 just above the plasmon, is looked for only where the plasmon lies under 5 eV.", "At 633 nm, depending on the polarisation, the reflectance runs from 73 to 82%, a contrast of 9 points.", "The absorption of a small sphere of it in water has no strong, clear peak between 0.5 and 5 eV, but rises to 113 μm² per μm³ by 5 eV. The sphere's plasmon needs ε₁ near −3.5 and a small ε₂.", "From 3.09 eV to 3.31 eV, ε₁ is negative for one polarisation and positive for another. But to count as hyperbolic it has to be larger in size than ε₂ in both, and no such range is 0.05 eV wide. Within that stretch it comes nearest at 3.24 eV, where ε is −3.6 + 2.6i at 5° from a and 0.21 + 5.6i nearly perpendicular to the ab plane."]}, "run_times": {"this_property": ["r²SCAN single point with independent-particle optics (10 atoms, 200 k-points, 99 empty bands, k·p interpolation between the k-points): 75 min on 4 vCPUs (AMD EPYC)."]}}